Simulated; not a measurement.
{"formula": "Pt2RhGe", "space_group": "P4/mmm", "property": "orbital make-up of the electronic states", "method": {"name": "r²SCAN, with Löwdin's projections of the states", "program": "our DFT code", "known_error": "In our tests on 61 crystals, our DFT code and VASP agreed within 0.05 eV on a centre and 1 point on a share nine times in ten, but another choice of orbitals often changes a share by 10 to 60% of itself, and typically moves a centre by 0.1 eV, or by 0.3 for an early metal's d and 0.7 for a metal's p."}, "notes": ["Our DFT code projects the states on free atoms' orbitals, made orthogonal by Löwdin's method, and our own script averages over energy, so counts and shares are approximate.", "A shell's centre is the mean energy of the middle 80% of its filled states, over all its element's atoms, and its marks are the means around their 10% and 90% points. Its count includes its share of the bonds, so a formally empty shell has one too.", "Energies are from the Fermi level, and states are counted down to −12 eV, or −17 for Ge 4s and Ge 4p. A shell may have gaps between its marks, so its centre is a mean and needn't be a level. Weight in a distant band can pull a mark far out, and the centre too.", "Densities of states are of both spins, and are converged to about 5%, except beside narrow peaks and in dips. Those at the Fermi level are averaged over about 0.1 eV, so beside a steep edge they take in its tail.", "The rest of the states lies in shells that aren't named, such as most elements' outer s, or in no orbital, as between the atoms. Most metals' empty p shells aren't projected on, so their neighbours' counts and shares take in part of that weight.", "These states are calculated without spin–orbit coupling, which would split Pt 5d."], "values": {"filled_shells": {"Pt 5d": {"electrons_per_atom": 8.9, "centre_eV": -3.83, "lower_mark_eV": -6.3, "upper_mark_eV": -1.3}, "Rh 4d": {"electrons_per_atom": 8.3, "centre_eV": -2.64, "lower_mark_eV": -5.7, "upper_mark_eV": -0.8}, "Ge 4s": {"electrons_per_atom": 1.5, "centre_eV": -9.05, "lower_mark_eV": -11.4, "upper_mark_eV": -1.2}, "Ge 4p": {"electrons_per_atom": 2.6, "centre_eV": -5.34, "lower_mark_eV": -7.5, "upper_mark_eV": -2.2}}, "states_at_the_fermi_level_per_eV_per_atom": 0.57, "mean_states_per_eV_per_atom_in_ranges_from_the_fermi_level": {"−1.5 to 0 eV": 0.88, "−0.3 to 0 eV": 0.46, "0 to 0.3 eV": 0.55, "0 to 1.5 eV": 0.55}, "shares_at_the_fermi_level_percent": {"Pt 5d": 54, "Rh 4d": 44, "Ge 4p": 1, "the rest": 1}, "states_at_the_fermi_level_per_eV_per_atom_of_its_element": {"Pt 5d": 0.62, "Rh 4d": 1.0, "Ge 4s": 0.003, "Ge 4p": 0.018}}, "structure": {"cell": {"a": 3.852, "c": 3.954}, "sites": [["Pt", "2e", 0, 0.5, 0.5], ["Rh", "1a", 0, 0, 0], ["Ge", "1c", 0.5, 0.5, 0]], "relaxed_in": "r²SCAN", "starting_structure": "a calculated one from the Alexandria database"}, "ground_state": {"method": "r²SCAN", "program": "our DFT code", "energy_above_hull_meV_per_atom": 102, "magnetic_order": "none"}, "notes_on_the_results": {"notes": ["Within 1.5 eV of the Fermi level the density of states, per eV and atom and averaged over about 0.1 eV, is highest (1.70) at the lower end of that range. Within 1.5 eV of the Fermi level it is lowest (0.23) at +0.75 eV.", "The remaining notes are on the crystal's structure and ground state.", "Another structure of this formula, one from OQMD in space group Fmmm, lies 66 meV per atom below the crystal."]}, "run_times": {"this_property": ["Our DFT code, r²SCAN single point with density of states (4 atoms, 9×9×9 k-mesh, 17×17×17 k-mesh for the density of states): 42 s on 4 vCPUs (Intel Xeon)."]}}